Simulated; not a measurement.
{"formula": "BaAg2SiTe2Se2", "space_group": "C2", "property": "refractive index and optical absorption", "method": {"name": "r²SCAN+rVV10 by independent particles, moved to HSE06's gap, without excitons, local fields, phonons or spin–orbit coupling", "program": "dft", "known_error": "In our tests on 54 crystals with direct gaps over 1.2 eV, it missed the refractive index measured below the gap by 3% on average, while Abbe numbers were about a quarter too high, and absorption near the edge was often only half the measured."}, "notes": ["The onsets share the error of HSE06's gap. In our tests on 80 compounds of Cu or Ag, HSE06 missed the measured gap by 0.35 eV on average, and was usually too narrow.", "Coordinates of k are in the reciprocal axes of the conventional cell.", "The remaining notes are on the crystal's structure and ground state.", "r²SCAN+rVV10 puts Cu's and Ag's filled d levels too high, so such a compound's gap is typically 0.6 to 1.1 eV too narrow, and can close."], "caution": "Some of these results are doubtful; see the notes after them.", "structure": {"cell": {"a": 11.036, "b": 7.251, "c": 7.378, "beta": 129.51}, "sites": [["Ag", "4c", 0.3192, 0, 0.3288], ["Ba", "2a", 0, 0.5458, 0], ["Si", "2b", 0, 0.9885, 0.5], ["Te", "4c", 0.1451, 0.1965, 0.8532], ["Se", "4c", 0.1677, 0.8161, 0.4886]], "relaxed_in": "r²SCAN+rVV10", "starting_structure": "a calculated one from the Open Quantum Materials Database"}, "values": {"refractive_index_at_long_wavelengths": 2.74, "electronic_permittivity": 7.52, "refractive_index_at_589_nm": 3.06, "refractive_index_at_589_nm_by_polarisation": {"at 19° from a": 2.84, "at 21° from c": 3.16, "along b": 3.17}, "birefringence_at_long_wavelengths": 0.223, "birefringence_at_589_nm": 0.324, "abbe_number": null, "onset_of_direct_absorption_at_1_per_μm_eV": 2.0, "onset_above_band_gap_eV": 1.19, "onset_of_direct_absorption_at_10_per_μm_eV": 2.82, "direct_absorption_at_589_nm_per_μm": 1.3, "efficiency_of_an_ideal_solar_cell_0.5_μm_thick_by_direct_absorption_percent": 10.6}, "ground_state": {"method": "r²SCAN+rVV10", "program": "dft", "energy_above_hull_meV_per_atom": 47, "magnetic_order": "none"}, "notes_on_the_results": {"notes": ["Every transition is moved up by 0.41 eV, which makes the least direct gap 0.81 eV, as in HSE06. That is also its band gap.", "The transition across r²SCAN+rVV10's least direct gap, at the zone-boundary point k = (1, 0, 0), is weak: its Kane energy 2|p|²/m is 0.09 eV, as a mean over polarisations. The first transition at that point whose mean Kane energy is 1 eV or more lies 1.72 eV higher.", "Direct absorption that is under 1 per μm, but can still matter in a thick piece, begins at the least direct gap of 0.81 eV.", "Some polarisation reaches 1 per μm at 1.76 eV, and at 2.49 eV all of them do, a spread of 0.73 eV. The first polarisation lies along b and the last at 7° from a, 90° apart.", "Up to 8 eV, the mean ε₂, smoothed by 0.1 eV, has peaks of 11 at 4.1 eV and 9.8 at 5.4 eV.", "Light of 589 nm lies above the direct gap, so the index there is the real part of a complex one, which we haven't tested and which can change fast with the wavelength. The mean index rises by 0.3861 from 656 to 486 nm, for an Abbe number of 5.3, which doesn't count, since the crystal absorbs at or near those wavelengths.", "Sunlight (AM1.5G) offers 53.9 mA/cm² above the band gap of 0.81 eV, of which a film 500 nm thick on a mirror, with no reflection at its front, absorbs 23.0. With only the radiative loss of a perfect absorber with that gap, a film's efficiency would be 10.6%. That is as uncertain as the absorption near the edge.", "The shift exceeds the gap that it corrects, so the strength of the absorption near the edge is uncertain. If p, d or f levels of Te form a band edge, spin–orbit coupling mixes them, which can brighten a weak or forbidden transition, though not one that parity forbids, and can shrink the spread between polarisations.", "The remaining notes are on the crystal's structure and ground state.", "The crystal's relaxation moved far from the starting structure."]}, "run_times": {"this_property": ["HSE06 single point with band energies (8 atoms, 4×4×4 k-mesh, bands at 1 k-point): 16 s on 16 vCPUs (AMD EPYC).", "HSE06 single point (8 atoms, 4×4×4 k-mesh): 20 s on 16 vCPUs (Intel Xeon).", "r²SCAN+rVV10 single point with independent-particle optics (8 atoms, 144 k-points, 72-point k-mesh for the optics, 104 bands, k·p interpolation between the k-points): 4.3 min on 4 vCPUs (Intel Xeon).", "r²SCAN+rVV10 single point with independent-particle optics (8 atoms, 144 k-points, 1 k-point for the optics, 16 empty bands): 3.2 min on 4 vCPUs (Intel Xeon).", "Together these used 39 vCPU-minutes."]}}